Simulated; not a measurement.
{"formula": "BaMnFeAs2", "space_group": "I-4m2", "property": "Bader charges", "method": {"name": "r²SCAN, with Bader's analysis of the density", "program": "our DFT code", "known_error": "In our tests on over 100 crystals, our DFT code's and VASP's mean charges of an element differed by 0.01 e in the median, and by about 0.3 e at most, in perchlorates, where our DFT code's match a calculation with all the electrons."}, "notes": ["A Bader charge is not an oxidation state: in a salt it's usually smaller, and in an alloy it also counts how the atoms share the space.", "Our own script averages the atoms' charges, and gives any maximum of the density on a bond between two like atoms of a non-metal or metalloid to those atoms.", "The remaining notes are on the crystal's structure and ground state.", "r²SCAN puts the magnetic metals Cr, Fe and Co too low in energy beside many of their compounds, so one that has been made can seem unstable, most of all where that element is among its competing phases.", "r²SCAN's large moments can open a gap in a chalcogenide or pnictide of Fe, Co or Ni that is really a metal, as FeSe is, though a real gap may also be over twice as wide.", "r²SCAN can choose the wrong magnetic order, or give one to a crystal that really has none."], "caution": "The crystal's structure or ground state is in some doubt; see the notes after the results.", "values": {"mean_charges_e": {"Ba": 1.36, "Mn": 0.75, "Fe": 0.53, "As": -1.32}, "mean_basin_volumes_Å3": {"Ba": 27.0, "Mn": 13.4, "Fe": 14.1, "As": 28.6}}, "structure": {"cell": {"a": 4.07, "c": 13.501}, "sites": [["Ba", "2a", 0, 0, 0], ["Mn", "2c", 0, 0.5, 0.25], ["Fe", "2d", 0, 0.5, 0.75], ["As", "4e", 0, 0, 0.3573]], "relaxed_in": "r²SCAN", "starting_structure": "a calculated one from the Open Quantum Materials Database"}, "ground_state": {"method": "r²SCAN", "program": "our DFT code", "energy_above_hull_meV_per_atom": 40, "magnetic_order": "antiferromagnetic"}, "notes_on_the_results": {"notes": ["The remaining notes are on the crystal's structure and ground state.", "In its magnetic order, a distortion strains the crystal by up to 1.2% and shifts atoms by up to 0.09 Å, which is averaged out in the structure that is given."]}, "run_times": {"this_property": ["Our DFT code, r²SCAN single point with Bader charges (20 atoms, 288 k-points, spin-polarised): 3.3 min on 16 vCPUs (AMD EPYC)."]}}